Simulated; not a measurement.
{"title": "Selective deposition: Mo(CO)₆ [hexacarbonylmolybdenum] on a layer of the inhibitor BuNH₂ [butylamine] on amorphous Al₂O₃ with 7.2 OH per nm²", "layer": {"each_molecule_binds_by": "BuNH₂ + OH* → C₄H₁₀N* + H₂O", "molecules_in_the_full_cell": 4, "molecules_per_nm2": 3.6, "note": "The layer is taken as given here, whether or not it would form and last at a process's temperature. Its groups differ in their H atoms, and by their shortest bonds the cell has 2 C₄H₁₁N and 2 C₄H₁₀N."}, "notation": "A star marks what is bound to the surface, and an inhibitor's group is written as its formula in square brackets.", "series": [{"series": "Selective deposition: Mo(CO)₆ [hexacarbonylmolybdenum] on a layer of BuNH₂ [butylamine] on each surface", "what_changes": "the surface"}, {"series": "Selective deposition: each precursor on a layer of BuNH₂ [butylamine] on amorphous Al₂O₃ with 7.2 OH per nm²", "what_changes": "the precursor"}, {"series": "Selective deposition: Mo(CO)₆ [hexacarbonylmolybdenum] on a layer of each inhibitor on amorphous Al₂O₃ with 7.2 OH per nm²", "what_changes": "the inhibitor"}], "method": {"slab": "The slab was cut from a glass that the learned potential PET-MAD-S 1.6 quenched from the melt, and that r²SCAN+rVV10 relaxed to zero stress. Its lower part is held, and carries three split water molecules. That potential placed the water, and annealed the slab, and r²SCAN+rVV10 then chose among several forms. Learned potentials proposed the layer's packing. For this record DFT relaxed all but the 52 held atoms of the slab's 163 (Al₃₆C₁₆H₅₀N₄O₅₇), in a periodic cell of 10.36 by 10.70 Å at 90° (1.11 nm²) that is 32.5 Å high. Those atoms and that height are the full layer's.", "dft": "Plane-wave PAW DFT, with a cutoff of 540 eV (around which the plane waves fade out), the Γ point alone, Gaussian smearing of 0.01 eV and a dipole correction. Each gas is one molecule in a box, at the same cutoff. Structures were converged on r²SCAN+rVV10's own forces, to 0.05 eV/Å, or at worst 0.1, unless a doubt says otherwise, by our optimiser, in which a learned potential only chooses the next point. Each energy is then a single point with a search for lower electronic states, magnetic ones included. The values in HSE06-D3(BJ), optB88-vdW, rev-vdW-DF2 and ωB97M-V are such single points on r²SCAN+rVV10's structures, and not those methods' own minima or saddles.", "search": "The structures were proposed by the potential PET-MAD (PET-MAD-S 1.6, learned from r²SCAN without spin), with D3(BJ) added. For binding, the whole precursor was dropped on the layer from up to 32 starts, and the lowest were briefly annealed with the layer. A reaction's own start counts as bound too, unless the potential's way in to it has a hump that would hinder it. A lower start behind such a hump is noted, or listed as a reaction if it binds by over 1.8 eV. Each search's energies count from the lowest, in DFT, of a few forms of the layer alone, among them any lower one that it had itself made. These reactions were searched, unless a note says otherwise: up to three sorts with the face itself, at the roomiest places that the layer leaves, and the likeliest of a few sorts of attack on the inhibitor. For each, the precursor was lowered into the layer from up to 32 starts, held with its bonds half made, and annealed. The lowest structures were climbed to saddles, or scanned along those bonds. Where the top was low, the precursor was also drawn back out by stages, to look for a higher point on its way in. DFT then converged the best path's top and its products, but didn't follow the path between them. A saddle has a negative curvature in DFT along the reacting bonds, and may have soft unstable motions besides. Where none was reached, the top is a structure that springs held, without the springs' energy, which can lie above or below the true saddle. Where the way in has a top too, the values are for the one whose free energy at 500 K is estimated to be higher, and each rate takes whichever is higher by its own method and temperature. A second learned potential also annealed some of the best structures, and its structure is used where DFT found that clearly lower. Where that had lowered a saddle much, its products were also relaxed from there, and are given if they're clearly lower. A lower pose or path, or another reaction altogether, may exist.", "states": "All of these are r²SCAN+rVV10's, unless a key names another method. An atom's number is its place in the cell, and a bonded neighbour is any atom within about 1.3 times the sum of the covalent radii, which at a saddle can be a mere contact. Energies count from the surface before the step, with any arriving gas far away. A slab's gap and edges are those of the whole thin slab at its k-points, surface states and underside included, so they aren't the material's own. The dipole is the whole cell's, and is positive where its positive end is on top. The room above a site is the mean distance to the inhibitors' nearest heavy atom from points 1.5, 3 and 4.5 Å above it, each counted up to 6 Å. Positions are those of the precursor and the atoms that hold it, with the vacuum along +z.", "rates": "Rates are by transition-state theory, from each named method's energies on r²SCAN+rVV10's structures, with a value for each temperature. The spread is the range of the methods' logarithms. rev-vdW-DF2 and optB88-vdW are close kin, so their agreement shows little. Gases are ideal, with their translation, rigid rotation, symmetry number and spin. Calculated vibrations are r²SCAN+rVV10's harmonic ones, of the whole molecule and of the surface's light atoms that it engages. A small imaginary one counts as real, and any under 50 cm⁻¹ is raised to that. Estimated vibrations come from a rule of ours, which turns a gas's rigid motions into soft vibrations and is fitted to calculated ones, so their prefactors are only typical ones. On 919 calculated states, most of them outside that fit, it misses the free energy's thermal part by 12% on average (about 13-fold in a rate at 280 °C), and by far more with bulky ligands, so it's shifted to match a like calculated state where there is one. For a bulky precursor that is bonded or reacting on an insulator's layer, that shift instead comes from fits of ours to how tightly its structure is held, made on about 4,000 calculated states. With each face left out in turn, they miss those states' thermal part by 5% on average (about threefold in a rate at 250 °C). They're less sure in the most crowded states, and at a top that is no saddle. Every site is taken to cover 0.2 nm², to match the calculated one, to ignore its neighbours and to trap each molecule that strikes it while it's empty. Desorption follows from that by detailed balance. “At once” marks a constant over kT/h, about 10¹³ s⁻¹, where this theory fails and no spread is given. A reaction's rate is how fast an unreacted site is converted for good, if that were its only reaction. A product can fall back until its by-product leaves, or until a further step uses it up, which is assumed to take a second. Only the time that a site spends unreacted is counted, so a rate can exceed that step's. The rate includes the wait for a molecule, so it can't exceed the collisions, and methods that all reach that limit may still differ on the barrier. Tunnelling, other conformers and a weakly bound molecule's free gliding are left out, so the spread isn't the whole error. These are single steps on an ideal face, and not rates of growth."}, "known_errors": ["This method's transition states missed our check against measurements: r²SCAN+rVV10 put 18 of 19, mostly of small molecules on silicon and metals, lower against the gas than experiments do, and was off by 0.38 eV on average (76% of their mean size, or 3.7 decades in a rate at 250 °C), and rev-vdW-DF2 by 0.30 eV (59%). A second check judged r²SCAN+rVV10's mean errors by pass marks that we fixed beforehand. Its measurements are mostly of small molecules, and its desorptions mostly of weakly bound ones, near 200 K. The 55 free-energy barriers to desorption from metals were 22% off, mostly too high, which passes, but is no better than guessing one value for all (rev-vdW-DF2 was 30% off, mostly too low, and misses). Without Au and Ag r²SCAN+rVV10's error is 32%, which would miss. The 31 on bare oxides and graphite were 18% off, which passes (rev-vdW-DF2 was 29% off, and misses). The 20 prefactors of desorption were 1.5 decades off, mostly too high, which only just passes, but is no better than guessing one value for all. The 16 free-energy barriers to a first reaction on metals were 26% off, mostly too low, which misses (rev-vdW-DF2 was 26% off, mostly too low, and misses). The 14 free-energy barriers to a layer's decomposition on metals were 51% off, mostly too high, which misses, and is no better than guessing one value for all (rev-vdW-DF2 was 50% off, and misses). The worst was four times too high, in a perfect layer that left its fragments no free site, and 3 more layers gave no value. The 10 chances that a precursor reacts at a collision were 4.2 decades off, too high in 8, which misses, and is no better than guessing one value for all (rev-vdW-DF2 was 4.0 decades off, too high in 8, and misses). About half of those references are our estimates from the dose that saturates a face, whereas the calculation is for its best site. The 12 chances that H₂ or CH₄ reacts at a collision with a metal were 1.6 decades off, too high in 12, which passes (rev-vdW-DF2 was 1.0 decades off, too high in 10, and passes). The 43 full layers' densities were 27% off, which misses. On metals the outcome was right for 42 of 43 molecules that react on heating, and 18 of 27 that leave whole, which misses. Another 5 of its slowest cases hadn't ended. No rate was checked for a precursor of Mo, Ru or Hf, on a native oxide, or for any precursor on a layer.", "The layer is one packing in a small periodic cell, on an ideal slab, and a missing molecule repeats in every cell. A real layer has a range of gaps, and boundaries and dirt, and can spread aside to make room. A co-reactant can also change it, as by hydrolysing a silane's remaining ligands. So these numbers don't say whether a real film grows. No barrier in a layer has been checked against a measurement.", "Forty cases on layers were searched again, from another seed and with twice the effort. In r²SCAN+rVV10, 76 bound states moved by 0.06 eV on average (5% of the binding), and three were lower by 0.2 to 0.9 eV. 126 reactions' tops moved by 0.15 eV (13% of their mean distance from the gas's level): 12 were lower by 0.2 to 1.3 eV, and 14 higher by 0.2 to 1.0. So the fastest rate at 250 °C moved over a hundredfold on 17 of 75 faces. Both searches share their potentials and their rules for sites, and can miss the same path.", "Outside the rates, energies are electronic ones, extrapolated to no smearing, with no zero-point, thermal or entropy terms and no spin–orbit coupling. They hold for this slab and coverage, and the slab's size wasn't varied for this case.", "These are calculated steps on ideal slabs, and no forecast of whether or where a film grows, even where the methods agree. A rule that we built on such steps called 22 of 50 published cases of selective deposition rightly (44%), where always saying “no selectivity” gets 25.", "The Al₂O₃ slab isn't in its lowest form. The values here count from the slab as it was prepared, unless they say otherwise."], "doubts": ["This is one patch of 1.1 nm² of one glass, whose sites differ from each other and from other patches'."], "on_the_full_layer": {"the_layer_alone": {"room_above_the_roomiest_site_Å": 3.1, "gap_eV": {"r²SCAN+rVV10": 4.58, "HSE06-D3(BJ)": 5.62}, "band_edges_from_the_vacuum_eV": {"r²SCAN+rVV10": {"highest_filled": -5.61, "lowest_empty": -1.04}, "HSE06-D3(BJ)": {"highest_filled": -6.41, "lowest_empty": -0.78}}, "dipole_e_Å": 0.44}, "binding": {"value": {"quantity": "adsorption energy of the whole precursor, which is negative where it binds", "eV": {"r²SCAN+rVV10": -0.55, "HSE06-D3(BJ)": -0.49, "optB88-vdW": -0.66, "rev-vdW-DF2": -0.3, "ωB97M-V": -0.63}, "agreement": "The slab's 5 methods with dispersion agree on the sign, and span 0.36 eV, or 65% of r²SCAN+rVV10's value."}, "held_by": "no bond or hydrogen bond, going by distances", "shortest_distances_Å": {"its O to an inhibitor's H": 2.35}, "height_of_its_Mo_above_the_undisturbed_layer's_highest_heavy_atom_Å": -0.6, "bader_charge_of_the_bound_molecule_e": -0.05}, "reactions": [{"sort": "loss of its CO to the gas", "equation": "Mo(CO)₆ → Mo(CO)₅* + CO"}], "not_searched": ["No attack on the inhibitor was searched, since none of the usual sorts suits it and this precursor."], "rates": {"celsius": [150, 250, 350], "gas_pressure_Pa": 10, "log10_collisions_with_a_site_per_second": [4.2, 4.2, 4.1], "the_whole_molecule": {"vibrations": "estimated", "entropy_of_adsorption_J_per_mol_K_at_250_C_and_1_bar": -162, "desorption": {"log10_prefactor_per_second_at_250_C": 16.4, "arrhenius_activation_energy_eV_at_250_C": {"r²SCAN+rVV10": 0.43, "optB88-vdW": 0.54, "HSE06-D3(BJ)": 0.38, "ωB97M-V": 0.51}, "log10_rate_constant_per_second": {"r²SCAN+rVV10": [11.2, 12.3, 12.9], "rev-vdW-DF2": ["at once", "at once", "at once"], "optB88-vdW": [9.9, 11.2, 12.0], "HSE06-D3(BJ)": [11.9, 12.7, "at once"], "ωB97M-V": [10.3, 11.5, 12.3]}}, "log10_share_of_sites_taken_if_it_did_not_react": {"r²SCAN+rVV10": [-7.0, -8.1, -8.8], "rev-vdW-DF2": [-9.9, -10.4, -10.7], "optB88-vdW": [-5.7, -7.0, -7.9], "HSE06-D3(BJ)": [-7.7, -8.6, -9.2], "ωB97M-V": [-6.1, -7.3, -8.1], "spread": [4.2, 3.4, 2.8]}}, "reactions": [{"equation": "Mo(CO)₆ → Mo(CO)₅* + CO"}]}}, "on_the_layer_with_one_molecule_missing": {"the_layer_alone": {"room_above_the_roomiest_site_Å": 3.7, "gap_eV": {"r²SCAN+rVV10": 4.55, "HSE06-D3(BJ)": 5.6}, "band_edges_from_the_vacuum_eV": {"r²SCAN+rVV10": {"highest_filled": -5.73, "lowest_empty": -1.18}, "HSE06-D3(BJ)": {"highest_filled": -6.53, "lowest_empty": -0.93}}, "dipole_e_Å": 0.36}, "binding": {"value": {"quantity": "adsorption energy of the whole precursor, which is negative where it binds", "eV": {"r²SCAN+rVV10": -0.67, "HSE06-D3(BJ)": -0.7, "optB88-vdW": -0.86, "rev-vdW-DF2": -0.53, "ωB97M-V": -0.74}, "agreement": "The slab's 5 methods with dispersion agree on the sign, and span 0.33 eV, or 49% of r²SCAN+rVV10's value."}, "held_by": "hydrogen bonding of its O to the face's H", "shortest_distances_Å": {"its O to the face's H": 2.16}, "height_of_its_Mo_above_the_undisturbed_layer's_highest_heavy_atom_Å": 0.1, "bader_charge_of_the_bound_molecule_e": -0.04}, "reactions": [{"sort": "loss of its CO to the gas", "equation": "Mo(CO)₆ → Mo(CO)₅* + CO", "outcome": "DFT converged a saddle. On the way in between the inhibitors, the potential found no hump that lay above both its own top of the reaction and a level 1.1 eV under the gas.", "doubts": ["Some of these results are doubtful; see the notes after them."], "values": [{"quantity": "energy of the saddle, from the layer and the gas apart", "eV": {"r²SCAN+rVV10": 0.43, "HSE06-D3(BJ)": 0.42, "optB88-vdW": 0.26, "rev-vdW-DF2": 0.61, "ωB97M-V": 0.36}, "agreement": "The slab's 5 methods with dispersion agree on the sign, and span 0.35 eV, or 81% of r²SCAN+rVV10's value."}, {"quantity": "barrier, from the bound precursor to the saddle", "eV": {"r²SCAN+rVV10": 1.1, "HSE06-D3(BJ)": 1.13, "optB88-vdW": 1.11, "rev-vdW-DF2": 1.14, "ωB97M-V": 1.09}, "agreement": "The slab's 5 methods with dispersion span 0.05 eV, or 5% of r²SCAN+rVV10's value."}, {"quantity": "reaction energy with all the products on the surface, from the layer and the gas apart", "eV": {"r²SCAN+rVV10": 0.24, "HSE06-D3(BJ)": 0.21, "optB88-vdW": 0.11, "rev-vdW-DF2": 0.48, "ωB97M-V": 0.1}, "agreement": "The slab's 5 methods with dispersion agree on the sign, and span 0.38 eV, or 158% of r²SCAN+rVV10's value."}, {"quantity": "reaction energy with its last product in the gas, from the layer and the gas apart", "eV": {"r²SCAN+rVV10": 0.51, "HSE06-D3(BJ)": 0.47, "optB88-vdW": 0.45, "rev-vdW-DF2": 0.7, "ωB97M-V": 0.41}, "agreement": "The slab's 5 methods with dispersion agree on the sign, and span 0.29 eV, or 57% of r²SCAN+rVV10's value."}], "states": [{"state": "the reaction's top", "energy_eV": 0.43, "lengths_Å": {"Mo151–O101": 2.7, "Mo151–C154": 2.89}, "height_of_its_Mo_above_the_undisturbed_layer's_highest_heavy_atom_Å": -0.9, "bonded_neighbours_Å": {"O101": "H102 0.96, Al83 1.76", "Mo151": "C160 1.93, C152 2.04, C156 2.04, C158 2.05, C162 2.05", "C154": "O155 1.13"}, "bader_charges_e": {"O101": -1.4, "Mo151": 1.47, "C154": 1.15}, "gap_eV": {"r²SCAN+rVV10": 2.59, "HSE06-D3(BJ)": 3.31}, "dipole_e_Å": -0.35}, {"state": "the products on the surface", "energy_eV": 0.24, "lengths_Å": {"Mo151–O101": 2.35, "Mo151–C154": 3.87}, "height_of_its_Mo_above_the_undisturbed_layer's_highest_heavy_atom_Å": -1.3, "bonded_neighbours_Å": {"O101": "H102 0.96, Al83 1.78, Mo151 2.35", "Mo151": "C160 1.95, C152 2.03, C158 2.03, C156 2.04, C162 2.06, O101 2.35", "C154": "O155 1.13"}, "bader_charges_e": {"O101": -1.4, "Mo151": 1.48, "C154": 1.2}, "gap_eV": {"r²SCAN+rVV10": 2.74, "HSE06-D3(BJ)": 3.48}, "dipole_e_Å": -0.42}, {"state": "the surface without what leaves", "energy_eV": 0.51, "lengths_Å": {"Mo151–O101": 2.36}, "height_of_its_Mo_above_the_undisturbed_layer's_highest_heavy_atom_Å": -1.3, "bonded_neighbours_Å": {"O101": "H102 0.96, Al83 1.78, Mo151 2.36", "Mo151": "C160 1.95, C152 2.03, C158 2.03, C156 2.04, C162 2.06, O101 2.36"}, "bader_charges_e": {"O101": -1.4, "Mo151": 1.48}, "gap_eV": {"r²SCAN+rVV10": 2.77, "HSE06-D3(BJ)": 3.5}, "dipole_e_Å": -0.42}], "positions_Å": {"the reaction's top": "Al83 8.06 10.53 15.38; O101 8.53 9.74 16.89; H102 9.44 9.41 16.89; Mo151 8.04 10.16 19.50; C152 6.37 11.16 20.09; O153 5.53 11.74 20.62; C154 5.91 9.12 17.85; O155 5.04 8.40 17.94; C156 7.18 8.54 20.39; O157 6.64 7.74 21.02; C158 8.70 11.98 18.84; O159 8.99 13.06 18.57; C160 8.61 10.66 21.28; O161 8.97 10.97 22.34; C162 9.87 9.23 19.44; O163 10.91 8.76 19.58"}, "notes_on_the_results": {"doubts": ["Its saddle wasn't followed down to the reactants and the products."]}}], "not_searched": ["No attack on the inhibitor was searched, since none of the usual sorts suits it and this precursor."], "rates": {"celsius": [150, 250, 350], "gas_pressure_Pa": 10, "log10_collisions_with_a_site_per_second": [4.2, 4.2, 4.1], "the_whole_molecule": {"vibrations": "estimated", "entropy_of_adsorption_J_per_mol_K_at_250_C_and_1_bar": -162, "desorption": {"log10_prefactor_per_second_at_250_C": 16.4, "arrhenius_activation_energy_eV_at_250_C": {"r²SCAN+rVV10": 0.55, "rev-vdW-DF2": 0.42, "optB88-vdW": 0.74, "HSE06-D3(BJ)": 0.59, "ωB97M-V": 0.62}, "log10_rate_constant_per_second": {"r²SCAN+rVV10": [9.8, 11.1, 11.9], "rev-vdW-DF2": [11.4, 12.4, 13.0], "optB88-vdW": [7.6, 9.3, 10.4], "HSE06-D3(BJ)": [9.4, 10.7, 11.6], "ωB97M-V": [9.0, 10.4, 11.4], "spread": [3.8, 3.1, 2.6]}}, "log10_share_of_sites_taken_if_it_did_not_react": {"r²SCAN+rVV10": [-5.6, -7.0, -7.8], "rev-vdW-DF2": [-7.2, -8.2, -8.9], "optB88-vdW": [-3.4, -5.1, -6.3], "HSE06-D3(BJ)": [-5.2, -6.6, -7.5], "ωB97M-V": [-4.8, -6.3, -7.3], "spread": [3.8, 3.1, 2.6]}}, "reactions": [{"equation": "Mo(CO)₆ → Mo(CO)₅* + CO", "vibrations": "calculated and estimated", "over_its_transition_state_from_the_bound_molecule": {"log10_prefactor_per_second_at_250_C": 12.4, "arrhenius_activation_energy_eV_at_250_C": {"r²SCAN+rVV10": 1.08, "rev-vdW-DF2": 1.12, "optB88-vdW": 1.09, "HSE06-D3(BJ)": 1.11, "ωB97M-V": 1.08}, "log10_rate_constant_per_second": {"r²SCAN+rVV10": [-0.5, 2.0, 3.6], "rev-vdW-DF2": [-1.0, 1.6, 3.3], "optB88-vdW": [-0.7, 1.8, 3.5], "HSE06-D3(BJ)": [-0.8, 1.7, 3.4], "ωB97M-V": [-0.4, 2.0, 3.7], "spread": [0.6, 0.4, 0.4]}}, "log10_reverse_rate_constant_per_second": {"r²SCAN+rVV10": [10.8, 11.2, 11.5], "rev-vdW-DF2": [11.6, 11.8, 12.0], "optB88-vdW": [11.3, 11.6, 11.8], "HSE06-D3(BJ)": [10.6, 11.0, 11.3], "ωB97M-V": [10.1, 10.6, 11.0], "spread": [1.5, 1.2, 1.0]}, "desorption_of_its_by_product": {"log10_rate_constant_per_second": {"r²SCAN+rVV10": [12.8, "at once", "at once"], "rev-vdW-DF2": ["at once", "at once", "at once"], "optB88-vdW": [12.0, 12.5, 12.9], "HSE06-D3(BJ)": ["at once", "at once", "at once"], "ωB97M-V": [12.4, 12.9, "at once"]}}, "log10_chance_that_a_colliding_molecule_reacts_before_it_leaves": {"r²SCAN+rVV10": [-10.3, -9.1, -8.3], "rev-vdW-DF2": [-12.4, -10.8, -9.7], "optB88-vdW": [-8.3, -7.5, -6.9], "HSE06-D3(BJ)": [-10.2, -9.0, -8.2], "ωB97M-V": [-9.4, -8.4, -7.7], "spread": [4.1, 3.3, 2.8]}, "log10_rate_per_site_per_second": {"r²SCAN+rVV10": [-6.1, -5.0, -4.2], "rev-vdW-DF2": [-8.2, -6.7, -5.6], "optB88-vdW": [-4.1, -3.3, -2.8], "HSE06-D3(BJ)": [-6.0, -4.9, -4.1], "ωB97M-V": [-5.2, -4.3, -3.6], "spread": [4.1, 3.4, 2.8]}}]}}, "run_times": ["annealing of the layer with the learned potential PET-MAD and D3(BJ), 2 runs (150 to 163 atoms): 542 to 774 s each on 16 vCPUs (AMD EPYC, Intel Xeon).", "search for the precursor's poses on the layer with the learned potential PET-MAD and D3(BJ), 2 runs (163 to 176 atoms): 795 to 1,003 s each on 16 vCPUs (AMD EPYC, Intel Xeon).", "search for the precursor's reaction in the layer with the learned potential PET-MAD and D3(BJ), 2 runs (163 to 176 atoms): 2,836 to 3,072 s each on 16 vCPUs (AMD EPYC).", "r²SCAN+rVV10 relaxation of a molecule in the DFT code, with the learned potential PET-MAD choosing the steps, 2 runs (2 to 13 atoms): 14 to 85 s each on 8 vCPUs (AMD EPYC).", "r²SCAN+rVV10 single point of a molecule in the DFT code, with a search for lower electronic states, 2 runs (2 to 13 atoms): 18 to 46 s each on 8 vCPUs (AMD EPYC).", "r²SCAN+rVV10 relaxation, with the learned potential PET-MAD choosing the steps, 20 runs (150 to 176 atoms): 19 to 222 s each on 16 vCPUs (AMD EPYC, Intel Xeon).", "anneals by molecular dynamics, and relaxations with a learned potential, and not DFT, 4 runs (163 to 176 atoms): 42 to 141 s each on one shared H100.", "r²SCAN+rVV10 single point, with a search for lower electronic states, 14 runs (150 to 176 atoms): 43 to 310 s each on 16 vCPUs (AMD EPYC, Intel Xeon).", "r²SCAN+rVV10 search for a saddle in the DFT code, with the learned potential PET-MAD choosing the steps, 4 runs (163 to 176 atoms): 97 to 264 s each on 16 vCPUs (AMD EPYC, Intel Xeon).", "rev-vdW-DF2 single point, with a search for lower electronic states, 5 runs (150 to 174 atoms): 36 to 124 s each on 16 vCPUs (AMD EPYC, Intel Xeon).", "optB88-vdW single point, with a search for lower electronic states, 5 runs (150 to 174 atoms): 67 to 335 s each on 16 vCPUs (AMD EPYC, Intel Xeon).", "HSE06-D3(BJ) single point, with a search for lower electronic states, 5 runs (150 to 174 atoms): 307 to 615 s each on 16 vCPUs (Intel Xeon).", "ωB97M-V single point, with a search for lower electronic states, 5 runs (150 to 174 atoms): 570 to 1,100 s each on 16 vCPUs (AMD EPYC, Intel Xeon).", "rev-vdW-DF2 single point of a molecule in the DFT code, with a search for lower electronic states, 2 runs (2 to 13 atoms): 12 to 25 s each on 8 vCPUs (AMD EPYC).", "optB88-vdW single point of a molecule in the DFT code, with a search for lower electronic states, 2 runs (2 to 13 atoms): 10 to 25 s each on 8 vCPUs (AMD EPYC).", "HSE06-D3(BJ) single point of a molecule in the DFT code, with a search for lower electronic states (13 atoms): 9 s on one H200.", "ωB97M-V single point of a molecule in the DFT code, with a search for lower electronic states (13 atoms): 17 s on one H200.", "HSE06-D3(BJ) single point of a molecule in the DFT code, with a search for lower electronic states (2 atoms): 11 s on 8 vCPUs (AMD EPYC).", "ωB97M-V single point of a molecule in the DFT code, with a search for lower electronic states (2 atoms): 28 s on 8 vCPUs (AMD EPYC).", "rev-vdW-DF2 single points on 4 structures in the DFT code, with a search for lower electronic states, 2 runs (163 to 176 atoms): 194 to 389 s each on 16 vCPUs (AMD EPYC, Intel Xeon).", "optB88-vdW single points on 4 structures in the DFT code, with a search for lower electronic states, 2 runs (163 to 176 atoms): 264 to 773 s each on 16 vCPUs (Intel Xeon).", "HSE06-D3(BJ) single points on 4 structures in the DFT code, with a search for lower electronic states, 2 runs (163 to 176 atoms): 1,450 to 1,947 s each on 16 vCPUs (Intel Xeon).", "ωB97M-V single points on 4 structures in the DFT code, with a search for lower electronic states, 2 runs (163 to 176 atoms): 4,149 to 6,167 s each on 16 vCPUs (Intel Xeon).", "r²SCAN+rVV10 force constants by finite differences in the DFT code, 4 runs (163 to 176 atoms): 395 to 1,177 s each on 16 vCPUs (Intel Xeon).", "r²SCAN+rVV10 force constants by finite differences in the DFT code (13 atoms): 432 s on 8 vCPUs (AMD EPYC)."]}